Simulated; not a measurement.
{"material": "P-6m2 MoP(10-10) on P6₃/mmc NiSb(10-10)", "family": "joints between two conductors", "design": {"substrate": "NiSb", "film": "MoP", "fit": 1}, "method": "One abrupt interface between two stoichiometric slabs in vacuum, at 0 K, with the film strained to the substrate. Indices are on the axes of each space group's standard setting. Each crystal was relaxed beforehand in r²SCAN+rVV10 in VASP. The learned potential PET-MAD ranked its faces and endings, and with D3 chose the arrangement, and but for magnetic metals and some other magnets set the film's thinning and inner displacements and each slab's far face, which DFT holds as they are. r²SCAN+rVV10 in our DFT code (PAW, 480 eV, dipole correction) relaxed up to 6 Å on each side of the interface, and the same atoms of each slab alone, for up to three pairs of endings. The values are those of the pair with the highest work of separation less the cost of its two cuts, which is the potential's less what the bare slabs gain in DFT.", "check_against_measurements": {"summary": "The works were compared with published values for 30 pairs. The 6 pairs of solid elements, whose values rest on estimated surface energies, were 0.27 J/m² off (root mean square), but the 24 of a metal on a carbide, nitride or boride, mostly measured as liquid drops and then raised by 28% (the median by which the solid metals' calculated surface energies exceed their liquids' measured surface tensions), were 1.3 J/m² too high on average, and their differences hardly beat predicting none (1.15 against 1.26 J/m²). The work functions of 41 faces, nearly all of elements, were 0.31 eV off, and 0.11 eV too low on average. Works between other compounds, and the distance, are unchecked. About a fifth of the library was added after this comparison: most of its magnets, ordered alloys and semimetals, every crystal of over 24 atoms, and those with Pr, Nd or a noble gas.", "properties": {"work of separation": {"bar": "missed, with an error in a change of 1.18 J/m², against a bar of 0.45 and 1.44 for predicting no change", "least_change_taken_as_resolved": "1.45 J/m²"}, "contact potential": {"bar": "missed, with an error in a change of 0.41 eV, against a bar of 0.30 and 0.82 for predicting no change", "least_change_taken_as_resolved": "0.45 eV"}}}, "warnings": ["Nothing tests how far the two crystals would react in time, or whether this interface could be grown. Other faces, endings or oxygen contents can give very different values."], "substrate": {"formula": "NiSb", "space_group": "P6_3/mmc", "lattice_lengths_A": [3.915, 3.915, 5.102], "face": "(10-10)", "cells_in_the_ending": 1, "outer_planes_before_relaxing": "Sb, Ni₂ at 1.1 Å, Sb at 2.3 Å", "on_the_relaxed_bare_face": "each element's outermost atom lies at a depth of 0.0 Å for Sb and 1.2 Å for Ni", "bare_work_function_eV": 4.75}, "film": {"formula": "MoP", "space_group": "P-6m2", "lattice_lengths_A": [3.229, 3.229, 3.18], "face": "(10-10)", "cells_in_the_ending": 1, "outer_planes_before_relaxing": "P, Mo at 0.9 Å, P at 2.8 Å", "on_the_relaxed_bare_face": "each element's outermost atom lies at a depth of 0.0 Å for P and 1.1 Å for Mo", "note": "The lattice lengths are the unstrained crystal's, and the bare levels the strained film's.", "bare_work_function_eV": 5.4}, "fit": "8 cells of MoP(10-10) on 4 of NiSb(10-10), with [1-210] along [1-21-3], in 79.9 Å² and 144 atoms; the film is strained by −0.3% and −2.4% in the plane and +1.1% along its normal", "values": {"work_of_separation_J_per_m2": 0.99, "shortest_distance_across_A": 2.32, "contact_potential_eV": 0.65}, "standard_errors": {}, "definitions": {"work_of_separation_J_per_m2": "The energy to part the interface into two relaxed slabs, with the film still strained.", "shortest_distance_across_A": "The shortest distance between an atom of the substrate and one of the film.", "contact_potential_eV": "The film's work function less the substrate's, on the bare faces that join."}, "search": ["the learned potential PET-MAD, with D3's dispersion, relaxed 32 placings, and has a work of separation of 1.46 J/m² for this one", "NiSb ends, before relaxing and in one cell of its face, in Sb, Ni₂ at 1.1 Å, Sb at 2.3 Å", "MoP ends, before relaxing and in one cell of its face, in P, Mo at 0.9 Å, P at 2.8 Å"], "other_endings": [], "bonding": "shortest distance across 2.32 Å (P–Ni, the film's atom first); contacts within 1.17 times their covalent radii and 0.7 Å of both atoms' shortest: P–Ni 1.3 per nm² at 2.32 Å, P–Sb 6.3 per nm² at 2.49–2.74 Å", "structure": {"cell_A": [[3.915, 5.102, 0.0], [-11.744, 5.102, 0.0], [0.0, 0.0, 40.32]], "symbols": "Sb Ni Ni Sb Sb Ni Ni Sb Sb Ni Ni Sb Sb Ni Ni Sb Sb Ni Ni Sb Sb Ni Ni Sb Sb Ni Ni Sb Sb Ni Ni Sb Sb Ni Ni Sb Sb Ni Ni Sb Sb Ni Ni Sb Sb Ni Ni Sb Sb Ni Ni Sb Sb Ni Ni Sb Sb Ni Ni Sb Sb Ni Ni Sb Mo P Mo P Mo P Mo P Mo P Mo P Mo P Mo P Mo P Mo P Mo P Mo P Mo P Mo P Mo P Mo P Mo P Mo P Mo P Mo P Mo P Mo P Mo P Mo P Mo P Mo P Mo P Mo P Mo P Mo P Mo P Mo P Mo P Mo P Mo P Mo P Mo P Mo P Mo P Mo P", "substrate_atoms": 64, "positions_from_the_learned_potential_A": [[-7.83, 6.38, 6.9], [-5.87, 5.13, 8.06], [-5.87, 7.62, 8.06], [-7.83, 3.83, 8.99], [-5.87, 6.38, 10.26], [-3.92, 5.09, 11.34], [-3.91, 7.66, 11.34], [-5.87, 8.93, 12.46], [-7.83, 6.38, 13.59], [-5.87, 5.09, 14.73], [-5.87, 7.63, 14.69], [-7.84, 3.82, 15.77], [-5.87, 6.34, 17.02], [-7.83, 5.07, 18.02], [-7.85, 7.65, 17.9], [-5.93, 8.9, 19.11], [-3.91, 6.38, 6.9], [-1.96, 5.13, 8.06], [-1.96, 7.62, 8.06], [-3.92, 3.83, 8.99], [-1.96, 6.38, 10.26], [-0.0, 5.09, 11.34], [-3.91, 2.56, 11.34], [-5.87, 3.83, 12.46], [-3.91, 6.38, 13.59], [-1.97, 5.11, 14.75], [-1.95, 7.64, 14.71], [-3.93, 3.84, 15.82], [-2.01, 6.35, 17.07], [-3.99, 5.25, 18.67], [-4.0, 7.67, 17.96], [-5.94, 3.71, 19.0], [0.0, 1.27, 6.9], [-9.79, 5.13, 8.06], [-9.79, 7.62, 8.06], [-7.83, 8.93, 8.99], [-9.79, 6.38, 10.26], [-7.83, 5.09, 11.34], [-7.83, 7.66, 11.34], [1.96, 3.83, 12.46], [0.0, 1.28, 13.59], [-9.78, 5.1, 14.67], [1.95, 2.55, 14.7], [-7.82, 8.92, 15.73], [-9.76, 6.34, 16.95], [-7.78, 10.18, 17.91], [0.08, 2.53, 18.08], [2.04, 3.88, 18.97], [0.0, 6.38, 6.9], [1.96, 5.13, 8.06], [-1.96, 2.52, 8.06], [-0.0, 3.83, 8.99], [-1.96, 1.28, 10.26], [-7.83, 10.2, 11.34], [0.0, 2.56, 11.34], [-1.96, 3.83, 12.46], [0.0, 6.38, 13.59], [1.96, 5.11, 14.7], [-1.95, 2.56, 14.71], [0.01, 3.83, 15.83], [-1.94, 1.29, 17.0], [0.01, 5.13, 18.08], [-3.91, 2.6, 17.99], [-1.93, 3.8, 18.98], [-6.93, 9.75, 33.42], [2.61, 4.33, 32.67], [-7.91, 8.48, 30.77], [1.63, 3.06, 29.82], [-6.93, 9.76, 27.94], [2.62, 4.34, 26.99], [-7.9, 8.47, 25.12], [1.64, 3.04, 24.19], [-8.9, 7.18, 22.33], [2.58, 4.34, 21.4], [-8.89, 7.2, 33.42], [0.65, 1.78, 32.67], [-9.87, 5.93, 30.77], [-0.32, 0.51, 29.82], [-8.89, 7.21, 27.94], [0.66, 1.79, 26.99], [-9.86, 5.92, 25.12], [-0.31, 0.5, 24.19], [-6.93, 9.77, 22.34], [0.61, 1.81, 21.24], [-1.55, 1.46, 33.42], [0.16, 6.25, 32.67], [1.39, 5.29, 30.77], [-0.81, 4.97, 29.82], [-1.55, 1.47, 27.94], [0.17, 6.25, 26.99], [1.39, 5.29, 25.13], [-0.82, 4.98, 24.21], [0.4, 4.01, 22.42], [0.15, 6.24, 21.25], [0.41, 4.01, 33.42], [-1.79, 3.7, 32.67], [-0.57, 2.74, 30.77], [-2.77, 2.42, 29.82], [0.41, 4.02, 27.94], [-1.79, 3.7, 26.99], [-0.57, 2.74, 25.13], [-2.78, 2.42, 24.21], [-1.56, 1.45, 22.39], [-1.79, 3.69, 21.45], [-4.0, 3.38, 33.42], [-6.2, 3.06, 32.67], [-1.06, 7.21, 30.77], [-3.26, 6.89, 29.82], [-3.99, 3.38, 27.94], [-6.19, 3.06, 26.99], [-1.06, 7.21, 25.13], [-3.27, 6.89, 24.18], [-2.03, 5.93, 22.37], [-6.17, 3.04, 21.4], [-2.04, 5.93, 33.42], [-4.24, 5.61, 32.67], [-3.02, 4.65, 30.77], [-5.22, 4.34, 29.82], [-2.04, 5.93, 27.94], [-4.24, 5.61, 26.99], [-3.02, 4.65, 25.13], [-5.23, 4.36, 24.18], [-3.99, 3.38, 22.4], [-4.17, 5.59, 21.08], [-6.44, 5.29, 33.42], [-8.64, 4.97, 32.67], [-7.42, 4.02, 30.77], [-5.71, 8.8, 29.82], [-6.44, 5.29, 27.94], [-8.64, 4.97, 26.99], [-7.42, 4.02, 25.12], [-5.7, 8.8, 24.17], [-4.48, 7.82, 22.34], [-8.63, 4.96, 21.29], [-4.49, 7.84, 33.42], [-6.69, 7.52, 32.67], [-5.46, 6.57, 30.77], [-7.66, 6.25, 29.82], [-4.48, 7.84, 27.94], [-6.68, 7.52, 26.99], [-5.46, 6.57, 25.12], [-7.66, 6.24, 24.16], [-6.4, 5.32, 22.32], [-6.68, 7.53, 21.3]], "relaxed_positions_A": [[-7.83, 6.38, 6.9], [-5.87, 5.13, 8.06], [-5.87, 7.62, 8.06], [-7.83, 3.83, 8.99], [-5.87, 6.38, 10.26], [-3.92, 5.09, 11.34], [-3.91, 7.66, 11.34], [-5.87, 8.93, 12.46], [-7.83, 6.38, 13.59], [-5.87, 5.1, 14.75], [-5.88, 7.64, 14.68], [-7.85, 3.81, 15.78], [-5.86, 6.35, 17.01], [-7.82, 5.08, 17.99], [-7.84, 7.64, 17.94], [-5.91, 8.93, 19.14], [-3.91, 6.38, 6.9], [-1.96, 5.13, 8.06], [-1.96, 7.62, 8.06], [-3.92, 3.83, 8.99], [-1.96, 6.38, 10.26], [-0.0, 5.09, 11.34], [-3.91, 2.56, 11.34], [-5.87, 3.83, 12.46], [-3.91, 6.38, 13.59], [-1.98, 5.11, 14.76], [-1.95, 7.64, 14.71], [-3.93, 3.82, 15.83], [-2.0, 6.36, 17.09], [-4.0, 5.29, 18.79], [-4.0, 7.67, 17.99], [-5.95, 3.74, 19.03], [0.0, 1.27, 6.9], [-9.79, 5.13, 8.06], [-9.79, 7.62, 8.06], [-7.83, 8.93, 8.99], [-9.79, 6.38, 10.26], [-7.83, 5.09, 11.34], [-7.83, 7.66, 11.34], [1.96, 3.83, 12.46], [0.0, 1.28, 13.59], [-9.78, 5.1, 14.68], [1.96, 2.55, 14.71], [-7.81, 8.92, 15.76], [-9.77, 6.34, 16.96], [-7.79, 10.18, 17.95], [0.06, 2.52, 18.1], [2.03, 3.84, 19.01], [0.0, 6.38, 6.9], [1.96, 5.13, 8.06], [-1.96, 2.52, 8.06], [-0.0, 3.83, 8.99], [-1.96, 1.28, 10.26], [-7.83, 10.2, 11.34], [0.0, 2.56, 11.34], [-1.96, 3.83, 12.46], [0.0, 6.38, 13.59], [1.95, 5.11, 14.71], [-1.95, 2.55, 14.72], [0.01, 3.82, 15.85], [-1.95, 1.28, 17.03], [0.01, 5.1, 18.07], [-3.93, 2.61, 18.01], [-1.94, 3.8, 18.99], [-6.93, 9.75, 33.49], [2.61, 4.33, 32.75], [-7.91, 8.48, 30.84], [1.63, 3.06, 29.9], [-6.93, 9.76, 28.02], [2.61, 4.33, 27.07], [-7.9, 8.48, 25.19], [1.64, 3.04, 24.25], [-8.92, 7.18, 22.37], [2.59, 4.34, 21.43], [-8.89, 7.2, 33.49], [0.65, 1.78, 32.75], [-9.87, 5.93, 30.84], [-0.33, 0.51, 29.9], [-8.89, 7.2, 28.02], [0.66, 1.78, 27.07], [-9.86, 5.93, 25.19], [-0.31, 0.5, 24.24], [-6.92, 9.78, 22.38], [0.61, 1.82, 21.24], [-1.55, 1.46, 33.49], [0.16, 6.25, 32.75], [1.39, 5.29, 30.84], [-0.81, 4.97, 29.9], [-1.55, 1.47, 28.02], [0.17, 6.25, 27.07], [1.39, 5.29, 25.2], [-0.81, 4.98, 24.27], [0.4, 4.03, 22.44], [0.16, 6.25, 21.23], [0.41, 4.01, 33.49], [-1.8, 3.7, 32.75], [-0.57, 2.74, 30.84], [-2.77, 2.42, 29.9], [0.41, 4.02, 28.02], [-1.79, 3.7, 27.07], [-0.57, 2.74, 25.2], [-2.78, 2.42, 24.27], [-1.57, 1.45, 22.43], [-1.79, 3.69, 21.47], [-4.0, 3.38, 33.49], [-6.2, 3.06, 32.75], [-1.06, 7.2, 30.84], [-3.26, 6.89, 29.9], [-3.99, 3.38, 28.02], [-6.19, 3.06, 27.07], [-1.06, 7.21, 25.2], [-3.27, 6.89, 24.23], [-2.03, 5.93, 22.41], [-6.18, 3.05, 21.42], [-2.04, 5.93, 33.49], [-4.24, 5.61, 32.75], [-3.02, 4.65, 30.84], [-5.22, 4.34, 29.9], [-2.04, 5.93, 28.02], [-4.24, 5.61, 27.07], [-3.02, 4.66, 25.2], [-5.22, 4.35, 24.23], [-3.99, 3.38, 22.42], [-4.17, 5.59, 21.09], [-6.44, 5.29, 33.49], [-8.65, 4.97, 32.75], [-7.42, 4.02, 30.84], [-5.71, 8.8, 29.9], [-6.44, 5.29, 28.02], [-8.64, 4.97, 27.07], [-7.42, 4.02, 25.18], [-5.7, 8.8, 24.23], [-4.5, 7.82, 22.37], [-8.61, 4.95, 21.33], [-4.49, 7.84, 33.49], [-6.69, 7.52, 32.75], [-5.46, 6.57, 30.84], [-7.67, 6.25, 29.9], [-4.48, 7.84, 28.02], [-6.68, 7.52, 27.07], [-5.46, 6.57, 25.19], [-7.66, 6.24, 24.21], [-6.4, 5.33, 22.36], [-6.69, 7.54, 21.31]], "largest_force_eV_per_A": 0.042}, "run_times": ["structure search with the learned potential PET-MAD and D3 (144 atoms): 120 s on 16 vCPUs (Intel Xeon).", "r²SCAN+rVV10 relaxation of a slab in our DFT code, 3 runs (64 to 144 atoms): 168 to 1,006 s each on 16 vCPUs (Intel Xeon).", "r²SCAN+rVV10 single point of a slab in our DFT code (144 atoms): 228 s on 60 vCPUs (AMD EPYC).", "r²SCAN+rVV10 single point of a slab in our DFT code, 2 runs (64 to 80 atoms): 53 to 272 s each on 16 vCPUs (Intel Xeon)."]}